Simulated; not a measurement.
{"formula": "Ba2MnB6O12", "space_group": "R-3", "property": "dielectric response", "method": {"name": "r²SCAN+U (U = 1.7 eV on Mn) finite displacements for the vibrations and the Born charges, by forces and Berry phases, and HSE06 perturbation theory for the electronic permittivity, at 0 K, in its magnetic order", "program": "dft", "known_error": "In our tests of this method on magnetic insulators in which HSE06 gave a value, most of them with a U, the electronic permittivity was typically 5% from the measured one (12 crystals, whose mean errors reached 10%), and the static one typically 7% (15, many measured at room temperature, whose mean errors reached 21%)."}, "notes": ["Perturbation theory here doesn't take r²SCAN with spin, so the electronic permittivity is HSE06's, on the same structure.", "The indices and the reflectance, at normal incidence, hold well below the gap and above the vibrations, and the polarisability is by Clausius and Mossotti's relation. A single permittivity is a mean over directions, and the single index and the reflectance follow from the mean electronic permittivity. The principal indices are listed lowest first, and the birefringence is their spread.", "Tensors have x along a and y in the plane of a and b, and a Born tensor is that of the atom at its site's listed position, with a row for each direction of the field. An element's sites are numbered in the structure's order.", "The listed frequencies are harmonic, at Γ and transverse, with each degenerate set given once. Stability away from Γ wasn't calculated.", "The remaining notes are on the crystal's structure and ground state.", "In our tests on oxides of divalent Mn or Ni, the gap in r²SCAN with a U was mostly too narrow, by up to 1.8 eV.", "r²SCAN+U can choose the wrong magnetic order, or give one to a crystal that really has none."], "caution": "The crystal's structure or ground state is in some doubt; see the notes after the results.", "values": {"static_permittivity": 7.56, "electronic_permittivity": 2.82, "ionic_permittivity": 4.73, "refractive_index": 1.68, "principal_refractive_indices": [1.601, 1.718, 1.718], "birefringence": 0.117, "reflectance_below_the_gap": 0.064, "electronic_polarisability_Å3_per_formula_unit": 22.3, "static_permittivity_tensor": [[7.92, 0, 0], [0, 7.92, 0], [0, 0, 6.84]], "electronic_permittivity_tensor": [[2.95, 0, 0], [0, 2.95, 0], [0, 0, 2.56]], "born_charges_e": [{"site": "Ba", "mean": 2.71, "tensor": [[2.78, -0.02, 0], [0.02, 2.78, 0], [0, 0, 2.56]]}, {"site": "Mn", "mean": 2.47, "tensor": [[2.41, -0.18, 0], [0.18, 2.41, 0], [0, 0, 2.58]]}, {"site": "B", "mean": 2.12, "tensor": [[2.46, -0.22, 0.02], [-0.34, 3.05, -0.06], [0, 0, 0.85]]}, {"site": "O1", "mean": -1.8, "tensor": [[-2.37, 0.35, 0.05], [0.33, -1.66, 0.08], [0, 0.11, -1.37]]}, {"site": "O2", "mean": -1.63, "tensor": [[-2.53, -0.45, -0.02], [-0.38, -1.6, -0.05], [-0.01, -0.03, -0.76]]}], "infrared_active_frequencies_cm-1": [110, 119, 128, 188, 197, 222, 228, 266, 402, 492, 603, 649, 701, 701, 783, 964, 1115, 1240, 1413, 1510], "permittivity_that_each_adds": [0.54, 0.87, 0.72, 0.0, 1.24, 0.01, 0.09, 0.42, 0.15, 0.0, 0.0, 0.0, 0.0, 0.12, 0.0, 0.03, 0.0, 0.3, 0.23, 0.0], "other_optical_frequencies_cm-1": [93, 98, 140, 150, 153, 204, 221, 321, 403, 487, 600, 643, 681, 749, 784, 972, 1115, 1236, 1413, 1539], "highest_polar_longitudinal_frequency_cm-1": 1531}, "structure": {"cell": {"a": 7.118, "c": 16.92}, "sites": [["Ba", "6c", 0, 0, 0.2105], ["Mn", "3a", 0, 0, 0], ["B", "18f", 0.0522, 0.2217, 0.5874], ["O", "18f", 0.0022, 0.7598, 0.0828], ["O", "18f", 0.0497, 0.2133, 0.4113]], "relaxed_in": "r²SCAN+U (U = 1.7 eV on Mn)", "starting_structure": "a measured one from the Crystallography Open Database"}, "ground_state": {"method": "r²SCAN+U", "program": "dft", "energy_above_hull_meV_per_atom": 0, "magnetic_order": "ferromagnetic", "kind_of_order_is_decided_in_this_method": false}, "notes_on_the_results": {"notes": ["Of the 4.73 that the ions add to the mean permittivity, 1.24 comes from the vibration at 197 cm⁻¹ (kinetic energy 53% Mn and 38% O), 0.87 from that at 119 cm⁻¹ (44% O, 41% Ba and 15% B) and 0.72 from that at 128 cm⁻¹ (74% O and 16% Ba). The lowest vibration that adds 0.1 or more is at 110 cm⁻¹ (34% Ba, 34% O and 25% Mn), and adds 0.54. The polar vibrations' mean frequency, weighted by what each adds and taken over inverse squares, is 157 cm⁻¹.", "The lowest optical vibration's kinetic energy is 98% Ba, and the highest one's 74% B and 26% O.", "The structure's symmetry forbids piezoelectricity.", "For comparison, the crystal was relaxed again and calculated wholly in PBEsol, with a U of 3.9 eV on Mn. Its volume there is 1.1% smaller. That gives a mean electronic permittivity of 3.11 and a static one of 8.23, with the lowest vibration at 92 cm⁻¹. That relaxation, and any run in PBEsol with phonons or Berry phases, count in this record's times, but not in its values.", "The remaining notes are on the crystal's structure and ground state.", "The magnetic order is undecided, since the lowest states are too close to rank with confidence.", "The gap depends on the order: in r²SCAN+U and on the same k-points, another state, with opposed spins and no net moment, has a gap that is 0.10 eV wider."]}, "run_times": {"this_property": ["r²SCAN+U finite-difference Γ-point phonons with their ground state (21 atoms, 50 k-points, spin-polarised): 7.2 min on 16 vCPUs (AMD EPYC).", "r²SCAN+U single point with Berry-phase polarisation (21 atoms, 4×4×4 k-mesh, spin-polarised): 47 s on 4 vCPUs (AMD EPYC).", "r²SCAN+U single point with Berry-phase polarisation, 21 runs (21 atoms, 4×4×4 k-mesh, spin-polarised): 41 to 60 s each on 16 vCPUs (AMD EPYC), summing to 17 min.", "HSE06 single point (21 atoms, 16 k-points, spin-polarised): 18 s on 16 vCPUs (AMD EPYC).", "HSE06 DFPT permittivity and Born charges with their ground state (21 atoms, 16 k-points, spin-polarised): 8.7 min on 16 vCPUs (AMD EPYC).", "PBEsol+U single point (21 atoms, 50 k-points, spin-polarised): 14 s on 4 vCPUs (AMD EPYC).", "PBEsol+U single point (21 atoms, 162 k-points, spin-polarised): 10 s on 16 vCPUs (AMD EPYC).", "PBEsol+U relaxation (21 atoms, 50 k-points, spin-polarised, 6 steps): 10 s on 16 vCPUs (AMD EPYC).", "PBEsol+U single point with band energies, 2 runs (21 atoms, 162 k-points, spin-polarised): 11 s (bands at 10 k-points) and 13 s (bands at 42 k-points) on 16 vCPUs (AMD EPYC).", "PBEsol+U DFPT Γ-point phonons, permittivity and Born charges with their ground state (21 atoms, 50 k-points, spin-polarised): 4.5 min on 16 vCPUs (AMD EPYC).", "Together these used 10 vCPU-hours."]}}